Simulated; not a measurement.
{"formula": "LaY3Sc4O12", "space_group": "Pm", "property": "electronic permittivity and Born charges", "method": {"name": "HSE06 perturbation theory, with the ions held, on the structure from r²SCAN", "program": "dft", "known_error": "In our tests of HSE06 on 19 crystals without moments, the electronic permittivity was typically 2% from the measured one, and at worst 35% too low."}, "notes": ["The indices and the reflectance, at normal incidence, hold well below the gap and above the vibrations, and the polarisability is by Clausius and Mossotti's relation. A single permittivity is a mean over directions, and the single index and the reflectance follow from the mean electronic permittivity. The principal indices are listed lowest first, and the birefringence is their spread.", "Tensors have x along a and y in the plane of a and b, and a Born tensor is that of the atom at its site's listed position, with a row for each direction of the field. An element's sites are numbered in the structure's order.", "The structure's stability wasn't tested in HSE06.", "The remaining notes are on the crystal's structure and ground state.", "The gap in r²SCAN is typically 20 to 30% too narrow, by our tests."], "values": {"electronic_permittivity": 4.13, "refractive_index": 2.03, "principal_refractive_indices": [2.004, 2.042, 2.05], "birefringence": 0.046, "reflectance_below_the_gap": 0.116, "electronic_polarisability_Å3_per_formula_unit": 30.6, "electronic_permittivity_tensor": [[4.2, 0, 0.01], [0, 4.02, 0], [0.01, 0, 4.18]], "born_charges_e": [{"site": "La", "mean": 4.06, "tensor": [[4.3, 0, -0.31], [0, 3.76, 0], [-0.16, 0, 4.13]]}, {"site": "Y1", "mean": 3.76, "tensor": [[3.92, 0, 0.28], [0, 3.44, 0], [0.08, 0, 3.91]]}, {"site": "Y2", "mean": 3.81, "tensor": [[4.0, 0, 0.24], [0, 3.53, 0], [0.14, 0, 3.9]]}, {"site": "Y3", "mean": 3.76, "tensor": [[3.87, 0, -0.16], [0, 3.55, 0], [-0.07, 0, 3.87]]}, {"site": "Sc1", "mean": 3.87, "tensor": [[3.9, 0.17, -0.11], [0.12, 3.82, 0.15], [-0.06, 0.12, 3.9]]}, {"site": "Sc2", "mean": 3.88, "tensor": [[3.89, -0.17, 0.16], [-0.07, 3.77, 0.1], [0.13, 0.13, 3.97]]}, {"site": "O1", "mean": -2.63, "tensor": [[-2.77, 0, -0.38], [0, -2.95, 0], [-0.37, 0, -2.16]]}, {"site": "O2", "mean": -2.58, "tensor": [[-2.59, 0, 0.37], [0, -2.87, 0], [0.39, 0, -2.27]]}, {"site": "O3", "mean": -2.57, "tensor": [[-2.57, 0, 0.37], [0, -3.01, 0], [0.4, 0, -2.13]]}, {"site": "O4", "mean": -2.57, "tensor": [[-2.52, 0, -0.36], [0, -3.02, 0], [-0.4, 0, -2.15]]}, {"site": "O5", "mean": -2.62, "tensor": [[-2.7, -0.06, -0.39], [-0.1, -2.27, 0.31], [-0.41, 0.25, -2.9]]}, {"site": "O6", "mean": -2.56, "tensor": [[-2.62, -0.01, 0.35], [0, -2.2, 0.19], [0.37, 0.18, -2.85]]}, {"site": "O7", "mean": -2.55, "tensor": [[-2.67, 0, 0.36], [0.01, -2.14, 0.18], [0.38, 0.17, -2.83]]}, {"site": "O8", "mean": -2.55, "tensor": [[-2.62, 0.05, -0.39], [0, -2.19, 0.19], [-0.41, 0.18, -2.84]]}]}, "structure": {"cell": {"a": 5.485, "b": 7.959, "c": 5.741, "beta": 90.03}, "sites": [["La", "1a", -0.0026, 0, -0.0031], ["Y", "1a", 0.4645, 0, 0.5071], ["Y", "1b", 0.5029, 0.5, 0.3874], ["Y", "1b", 0.9655, 0.5, 0.8802], ["Sc", "2c", 0.4833, 0.255, 0.9462], ["Sc", "2c", 0.9872, 0.2538, 0.4437], ["O", "1a", 0.5825, 0, 0.8931], ["O", "1a", 0.8588, 0, 0.4116], ["O", "1b", 0.115, 0.5, 0.5], ["O", "1b", 0.3539, 0.5, 0.0059], ["O", "2c", 0.1847, 0.1944, 0.7431], ["O", "2c", 0.3008, 0.1888, 0.2579], ["O", "2c", 0.6844, 0.3206, 0.645], ["O", "2c", 0.7941, 0.3178, 0.139]], "relaxed_in": "r²SCAN", "starting_structure": "a calculated one from the Materials Project"}, "ground_state": {"method": "r²SCAN", "program": "dft", "energy_above_hull_meV_per_atom": 20, "magnetic_order": "none"}, "run_times": {"this_property": ["HSE06 single point (20 atoms, 12 k-points): 14 s on 16 vCPUs (AMD EPYC).", "HSE06 DFPT permittivity and Born charges with their ground state (20 atoms, 12 k-points, further k-points of its own for the field's response): 64 s on 16 vCPUs (AMD EPYC).", "Together these used 21 vCPU-minutes."]}}